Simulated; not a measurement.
{"material": "amorphous Ta₀.₇Pr₀.₃O₂.₂ on GaN", "family": "amorphous insulators on GaN and silicon carbide", "design": {"channel": "GaN", "host": "Ta", "guest": "Pr", "share": 0.3, "nitrogen": 0}, "what": "one periodic stack of amorphous Ta₀.₇Pr₀.₃O₂.₂ and GaN(0001), with two interfaces", "formula": "Ga120Pr9Ta21H18N120O75", "method": "Quenched from the melt with the learned potential PET-MAD, and partly relaxed in r²SCAN (our DFT code) with the channel's inner planes held. The barriers use this stack's line-up, HSE06 edges for the channel, and dielectric-dependent PBE0 edges for the vibrating glass. The channel is two mirrored halves, whose backs are capped with hydrogen and face each other across a gap.", "check_against_measurements": {"summary": "Barriers for holes were compared with 18 photoemission values from three groups, mostly of simple oxides on GaN. A change of insulator within one group's values was 0.63 eV off, against 1.03 eV for predicting no change, but among the metal oxides alone it was hardly better than predicting no change. Barriers for electrons failed the same check (1.6 eV off, no better than no change), and oxynitrides, the interface's own dipole and the other properties are unchecked.", "properties": {"barrier for holes": {"bar": "missed, with an error in a change of 0.63 eV, where 0.5 was allowed and predicting no change gives 1.03", "least_change_taken_as_resolved": "0.65 eV"}}, "failed": {"barrier for electrons": "an error in a change of 1.63 eV, against a bar of 0.50 and 1.60 for predicting no change"}}, "known_limit": "Against 12 measured cases on GaN and SiC, ten of this method's conduction edges were within about 0.8 eV, as often high as low. MgO's was about 3 eV too low, and that of an oxide of Al and Ti 1.5 eV too high. So a change in the barrier for electrons between insulators was no better than predicting none. Where our DFT code holds a lanthanide's 4f shell in the core, it uses pslibrary's PAW files with an added f projector. That projector was set by agreement with VASP, so a repeat in VASP isn't wholly independent.", "caveats": ["The learned potential treated Pr as La. DFT has Pr with its 4f shell in the core, so the edges leave out any 4f levels.", "By our own rule, a cell is partly crystallised if its cations' strongest Bragg peak is over half a perfect crystal's. Glassy ones have 0.15 to 0.4 of it, and some lie between.", "The hybrid's gaps of these glasses can miss those of real films by about 2 eV either way. Silica's is 9.9 eV against a measured 8.9 (Afanas'ev and Stesmans, 2000), and MgO's barriers on GaN are 2.3 eV for holes and 0.1 for electrons, against a measured 1.2 and 2.8 (Supardan and colleagues, 2019)."], "against_photoemission": "This very pair wasn't compared. In the check's Ta₂O₅ on GaN, the insulator's conduction edge over the channel's valence edge is 0.78 eV above one group's measured value, and the barrier for holes is 0.44 eV above one group's measured value. This design may miss by another amount.", "quench_ps": 13.8, "partly_crystallised": false, "strongest_bragg_peak_of_the_cations": 0.329, "barriers_ev": {"electrons": 1.289, "holes": 1.205}, "r2scan_gap_at_one_k_point_ev": 2.34, "largest_force_left_ev_angstrom": 0.17, "structure_from_learned_potential": {"lattice_angstrom": [[9.567, 5.524, 0.0], [-9.567, 5.524, 0.0], [0.0, 0.0, 46.441]], "sites_fractional": [["Ga", 0.9958, 0.4998, 0.6049], ["Ga", 0.1621, 0.8317, 0.604], ["Ga", 0.9999, 0.0016, 0.601], ["Ga", 0.1695, 0.3381, 0.6016], ["Ga", 0.3242, 0.6645, 0.605], ["Ga", 0.3303, 0.1673, 0.6033], ["Ga", 0.499, 0.5125, 0.6047], ["Ga", 0.6725, 0.8352, 0.6067], ["Ga", 0.4965, 0.9983, 0.6051], ["Ga", 0.6628, 0.3352, 0.6045], ["Ga", 0.8307, 0.6633, 0.6029], ["Ga", 0.8357, 0.1713, 0.6042], ["N", 0.1608, 0.6664, 0.5901], ["N", 0.331, 0.9994, 0.5904], ["N", 0.1669, 0.1685, 0.5889], ["N", 0.3315, 0.5053, 0.5893], ["N", 0.4996, 0.8317, 0.5928], ["N", 0.4965, 0.3387, 0.5916], ["N", 0.6684, 0.6706, 0.59], ["N", 0.8319, 0.0029, 0.5902], ["N", 0.6643, 0.1663, 0.5921], ["N", 0.8304, 0.4966, 0.5896], ["N", 0.9978, 0.8332, 0.59], ["N", 0.0006, 0.3375, 0.5899], ["Ga", 0.1659, 0.6662, 0.5483], ["Ga", 0.3331, 0.9996, 0.5483], ["Ga", 0.1672, 0.1671, 0.5474], ["Ga", 0.3336, 0.5012, 0.5478], ["Ga", 0.5002, 0.8327, 0.5495], ["Ga", 0.4997, 0.3347, 0.5489], ["Ga", 0.6668, 0.6674, 0.5483], ["Ga", 0.8321, 0.9999, 0.5482], ["Ga", 0.6663, 0.1666, 0.5489], ["Ga", 0.8334, 0.4994, 0.5481], ["Ga", 0.9999, 0.8328, 0.5479], ["Ga", 1.0, 0.3343, 0.5481], ["N", 0.0, 0.5, 0.5345], ["N", 0.1667, 0.8333, 0.5345], ["N", 0.0, 0.0, 0.5345], ["N", 0.1667, 0.3333, 0.5345], ["N", 0.3333, 0.6667, 0.5345], ["N", 0.3333, 0.1667, 0.5345], ["N", 0.5, 0.5, 0.5345], ["N", 0.6667, 0.8333, 0.5345], ["N", 0.5, 0.0, 0.5345], ["N", 0.6667, 0.3333, 0.5345], ["N", 0.8333, 0.6667, 0.5345], ["N", 0.8333, 0.1667, 0.5345], ["Ga", 0.0, 0.5, 0.4923], ["Ga", 0.1667, 0.8333, 0.4923], ["Ga", 0.0, 0.0, 0.4923], ["Ga", 0.1667, 0.3333, 0.4923], ["Ga", 0.3333, 0.6667, 0.4923], ["Ga", 0.3333, 0.1667, 0.4923], ["Ga", 0.5, 0.5, 0.4923], ["Ga", 0.6667, 0.8333, 0.4923], ["Ga", 0.5, 0.0, 0.4923], ["Ga", 0.6667, 0.3333, 0.4923], ["Ga", 0.8333, 0.6667, 0.4923], ["Ga", 0.8333, 0.1667, 0.4923], ["N", 0.1667, 0.6667, 0.4785], ["N", 0.3333, 1.0, 0.4785], ["N", 0.1667, 0.1667, 0.4785], ["N", 0.3333, 0.5, 0.4785], ["N", 0.5, 0.8333, 0.4785], ["N", 0.5, 0.3333, 0.4785], ["N", 0.6667, 0.6667, 0.4785], ["N", 0.8333, 1.0, 0.4785], ["N", 0.6667, 0.1667, 0.4785], ["N", 0.8333, 0.5, 0.4785], ["N", 0.0, 0.8333, 0.4785], ["N", 1.0, 0.3333, 0.4785], ["Ga", 0.1667, 0.6667, 0.4364], ["Ga", 0.3333, 1.0, 0.4364], ["Ga", 0.1667, 0.1667, 0.4364], ["Ga", 0.3333, 0.5, 0.4364], ["Ga", 0.5, 0.8333, 0.4364], ["Ga", 0.5, 0.3333, 0.4364], ["Ga", 0.6667, 0.6667, 0.4364], ["Ga", 0.8333, 1.0, 0.4364], ["Ga", 0.6667, 0.1667, 0.4364], ["Ga", 0.8333, 0.5, 0.4364], ["Ga", 0.0, 0.8333, 0.4364], ["Ga", 1.0, 0.3333, 0.4364], ["N", 0.0, 0.5, 0.4226], ["N", 0.1667, 0.8333, 0.4226], ["N", 0.0, 0.0, 0.4226], ["N", 0.1667, 0.3333, 0.4226], ["N", 0.3333, 0.6667, 0.4226], ["N", 0.3333, 0.1667, 0.4226], ["N", 0.5, 0.5, 0.4226], ["N", 0.6667, 0.8333, 0.4226], ["N", 0.5, 0.0, 0.4226], ["N", 0.6667, 0.3333, 0.4226], ["N", 0.8333, 0.6667, 0.4226], ["N", 0.8333, 0.1667, 0.4226], ["Ga", 0.0, 0.5, 0.3805], ["Ga", 0.1667, 0.8333, 0.3805], ["Ga", 0.0, 0.0, 0.3805], ["Ga", 0.1667, 0.3333, 0.3805], ["Ga", 0.3333, 0.6667, 0.3805], ["Ga", 0.3333, 0.1667, 0.3805], ["Ga", 0.5, 0.5, 0.3805], ["Ga", 0.6667, 0.8333, 0.3805], ["Ga", 0.5, 0.0, 0.3805], ["Ga", 0.6667, 0.3333, 0.3805], ["Ga", 0.8333, 0.6667, 0.3805], ["Ga", 0.8333, 0.1667, 0.3805], ["N", 0.1667, 0.6667, 0.3667], ["N", 0.3333, 1.0, 0.3667], ["N", 0.1667, 0.1667, 0.3667], ["N", 0.3333, 0.5, 0.3667], ["N", 0.5, 0.8333, 0.3667], ["N", 0.5, 0.3333, 0.3667], ["N", 0.6667, 0.6667, 0.3667], ["N", 0.8333, 1.0, 0.3667], ["N", 0.6667, 0.1667, 0.3667], ["N", 0.8333, 0.5, 0.3667], ["N", 0.0, 0.8333, 0.3667], ["N", 1.0, 0.3333, 0.3667], ["H", 0.3333, 1.0, 0.3447], ["H", 0.1667, 0.1667, 0.3447], ["H", 0.3333, 0.5, 0.3447], ["H", 0.5, 0.8333, 0.3447], ["H", 0.6667, 0.6667, 0.3447], ["H", 0.6667, 0.1667, 0.3447], ["H", 0.8333, 0.5, 0.3447], ["H", 0.0, 0.8333, 0.3447], ["H", 1.0, 0.3333, 0.3447], ["Ga", 0.0009, 0.4997, 0.0006], ["Ga", 0.1674, 0.8342, 0.0003], ["Ga", 0.9981, 0.9993, 0.0028], ["Ga", 0.1686, 0.333, 0.0005], ["Ga", 0.3321, 0.6643, 0.0012], ["Ga", 0.3342, 0.1663, 0.0014], ["Ga", 0.5005, 0.4989, 0.0001], ["Ga", 0.6603, 0.8325, 0.0014], ["Ga", 0.4988, 0.999, 0.9992], ["Ga", 0.6686, 0.3333, 0.0002], ["Ga", 0.8291, 0.6645, 0.9991], ["Ga", 0.8308, 0.1666, 0.9991], ["N", 0.1661, 0.6673, 0.0134], ["N", 0.334, 0.9999, 0.0139], ["N", 0.1661, 0.165, 0.0146], ["N", 0.3347, 0.4998, 0.0142], ["N", 0.4955, 0.8331, 0.0149], ["N", 0.5011, 0.3321, 0.014], ["N", 0.6645, 0.6668, 0.0139], ["N", 0.8309, 0.0003, 0.0134], ["N", 0.6644, 0.1648, 0.0135], ["N", 0.8349, 0.5018, 0.0139], ["N", 0.9971, 0.8301, 0.0135], ["N", 0.0005, 0.3315, 0.0135], ["Ga", 0.1667, 0.6668, 0.0559], ["Ga", 0.334, 1.0, 0.0559], ["Ga", 0.1671, 0.1669, 0.0564], ["Ga", 0.334, 0.5001, 0.0561], ["Ga", 0.4993, 0.8336, 0.0563], ["Ga", 0.5006, 0.3334, 0.056], ["Ga", 0.6665, 0.6665, 0.0558], ["Ga", 0.8327, 0.0005, 0.056], ["Ga", 0.6661, 0.1662, 0.0556], ["Ga", 0.8336, 0.5005, 0.0558], ["Ga", 0.9993, 0.832, 0.0559], ["Ga", 0.0001, 0.3328, 0.0557], ["N", 0.0, 0.5, 0.0697], ["N", 0.1667, 0.8333, 0.0697], ["N", 0.0, 0.0, 0.0697], ["N", 0.1667, 0.3333, 0.0697], ["N", 0.3333, 0.6667, 0.0697], ["N", 0.3333, 0.1667, 0.0697], ["N", 0.5, 0.5, 0.0697], ["N", 0.6667, 0.8333, 0.0697], ["N", 0.5, 0.0, 0.0697], ["N", 0.6667, 0.3333, 0.0697], ["N", 0.8333, 0.6667, 0.0697], ["N", 0.8333, 0.1667, 0.0697], ["Ga", 0.0, 0.5, 0.1118], ["Ga", 0.1667, 0.8333, 0.1118], ["Ga", 0.0, 0.0, 0.1118], ["Ga", 0.1667, 0.3333, 0.1118], ["Ga", 0.3333, 0.6667, 0.1118], ["Ga", 0.3333, 0.1667, 0.1118], ["Ga", 0.5, 0.5, 0.1118], ["Ga", 0.6667, 0.8333, 0.1118], ["Ga", 0.5, 0.0, 0.1118], ["Ga", 0.6667, 0.3333, 0.1118], ["Ga", 0.8333, 0.6667, 0.1118], ["Ga", 0.8333, 0.1667, 0.1118], ["N", 0.1667, 0.6667, 0.1256], ["N", 0.3333, 1.0, 0.1256], ["N", 0.1667, 0.1667, 0.1256], ["N", 0.3333, 0.5, 0.1256], ["N", 0.5, 0.8333, 0.1256], ["N", 0.5, 0.3333, 0.1256], ["N", 0.6667, 0.6667, 0.1256], ["N", 0.8333, 1.0, 0.1256], ["N", 0.6667, 0.1667, 0.1256], ["N", 0.8333, 0.5, 0.1256], ["N", 0.0, 0.8333, 0.1256], ["N", 1.0, 0.3333, 0.1256], ["Ga", 0.1667, 0.6667, 0.1678], ["Ga", 0.3333, 1.0, 0.1678], ["Ga", 0.1667, 0.1667, 0.1678], ["Ga", 0.3333, 0.5, 0.1678], ["Ga", 0.5, 0.8333, 0.1678], ["Ga", 0.5, 0.3333, 0.1678], ["Ga", 0.6667, 0.6667, 0.1678], ["Ga", 0.8333, 1.0, 0.1678], ["Ga", 0.6667, 0.1667, 0.1678], ["Ga", 0.8333, 0.5, 0.1678], ["Ga", 0.0, 0.8333, 0.1678], ["Ga", 1.0, 0.3333, 0.1678], ["N", 0.0, 0.5, 0.1816], ["N", 0.1667, 0.8333, 0.1816], ["N", 0.0, 0.0, 0.1816], ["N", 0.1667, 0.3333, 0.1816], ["N", 0.3333, 0.6667, 0.1816], ["N", 0.3333, 0.1667, 0.1816], ["N", 0.5, 0.5, 0.1816], ["N", 0.6667, 0.8333, 0.1816], ["N", 0.5, 0.0, 0.1816], ["N", 0.6667, 0.3333, 0.1816], ["N", 0.8333, 0.6667, 0.1816], ["N", 0.8333, 0.1667, 0.1816], ["Ga", 0.0, 0.5, 0.2237], ["Ga", 0.1667, 0.8333, 0.2237], ["Ga", 0.0, 0.0, 0.2237], ["Ga", 0.1667, 0.3333, 0.2237], ["Ga", 0.3333, 0.6667, 0.2237], ["Ga", 0.3333, 0.1667, 0.2237], ["Ga", 0.5, 0.5, 0.2237], ["Ga", 0.6667, 0.8333, 0.2237], ["Ga", 0.5, 0.0, 0.2237], ["Ga", 0.6667, 0.3333, 0.2237], ["Ga", 0.8333, 0.6667, 0.2237], ["Ga", 0.8333, 0.1667, 0.2237], ["N", 0.1667, 0.6667, 0.2375], ["N", 0.3333, 1.0, 0.2375], ["N", 0.1667, 0.1667, 0.2375], ["N", 0.3333, 0.5, 0.2375], ["N", 0.5, 0.8333, 0.2375], ["N", 0.5, 0.3333, 0.2375], ["N", 0.6667, 0.6667, 0.2375], ["N", 0.8333, 1.0, 0.2375], ["N", 0.6667, 0.1667, 0.2375], ["N", 0.8333, 0.5, 0.2375], ["N", 0.0, 0.8333, 0.2375], ["N", 1.0, 0.3333, 0.2375], ["H", 0.3333, 1.0, 0.2594], ["H", 0.1667, 0.1667, 0.2594], ["H", 0.3333, 0.5, 0.2594], ["H", 0.5, 0.8333, 0.2594], ["H", 0.6667, 0.6667, 0.2594], ["H", 0.6667, 0.1667, 0.2594], ["H", 0.8333, 0.5, 0.2594], ["H", 0.0, 0.8333, 0.2594], ["H", 1.0, 0.3333, 0.2594], ["O", 0.6761, 0.5436, 0.6874], ["O", 0.7969, 0.656, 0.9596], ["O", 0.5071, 0.4686, 0.9605], ["Ta", 0.276, 0.5563, 0.7354], ["O", 0.3622, 0.3024, 0.7239], ["O", 0.1585, 0.2377, 0.6929], ["Pr", 0.1124, 0.9911, 0.791], ["O", 0.0046, 0.9985, 0.9615], ["O", 0.2851, 0.4313, 0.7621], ["Ta", 0.1517, 0.0028, 0.9415], ["O", 0.5672, 0.7839, 0.9104], ["Ta", 0.1343, 0.6494, 0.6714], ["O", 0.9723, 0.6481, 0.6883], ["O", 0.2745, 0.0717, 0.751], ["Ta", 0.7962, 0.9128, 0.8431], ["O", 0.7688, 0.3635, 0.702], ["O", 0.4072, 0.573, 0.7057], ["O", 0.8234, 0.1838, 0.9597], ["O", 0.755, 0.0598, 0.8319], ["Ta", 0.3197, 0.9953, 0.6647], ["O", 0.7574, 0.9856, 0.7644], ["O", 0.8515, 0.4933, 0.7568], ["O", 0.3065, 0.431, 0.9071], ["O", 0.0067, 0.4868, 0.9607], ["O", 0.3245, 0.2557, 0.7921], ["O", 0.961, 0.3093, 0.9077], ["Ta", 0.4448, 0.3127, 0.759], ["O", 0.7006, 0.3547, 0.9609], ["Ta", 0.0204, 0.8531, 0.8688], ["O", 0.2921, 0.8259, 0.6905], ["O", 0.854, 0.2128, 0.7306], ["O", 0.288, 0.5859, 0.8054], ["O", 0.1589, 0.8297, 0.6447], ["O", 0.1834, 0.3252, 0.6412], ["O", 0.8344, 0.6485, 0.6418], ["O", 0.2269, 0.8082, 0.7801], ["Ta", 0.7827, 0.0152, 0.7226], ["O", 0.5115, 0.3729, 0.9131], ["Pr", 0.7324, 0.7429, 0.7688], ["Pr", 0.51, 0.5752, 0.8784], ["O", 0.0363, 0.8847, 0.9105], ["O", 0.3582, 0.825, 0.8373], ["O", 0.8862, 0.2002, 0.643], ["O", 0.1314, 0.2889, 0.8277], ["O", 0.1751, 0.8688, 0.9608], ["O", 0.3907, 0.7335, 0.7522], ["O", 0.9273, 0.9967, 0.8744], ["O", 0.7563, 0.8257, 0.7221], ["O", 0.116, 0.5507, 0.7537], ["O", 0.0068, 0.5873, 0.8113], ["Ta", 0.3776, 0.7766, 0.7976], ["O", 0.3453, 0.8139, 0.9061], ["O", 0.427, 0.4668, 0.8332], ["O", 0.5695, 0.4939, 0.7666], ["Ta", 0.466, 0.8173, 0.9396], ["O", 0.8685, 0.9085, 0.8067], ["Pr", 0.8742, 0.8153, 0.6768], ["Ta", 0.7914, 0.4899, 0.6702], ["O", 0.5663, 0.8172, 0.7987], ["O", 0.2106, 0.3364, 0.9622], ["O", 0.6965, 0.8433, 0.6461], ["O", 0.1236, 0.9634, 0.6932], ["O", 0.6226, 0.7823, 0.8538], ["O", 0.465, 0.9849, 0.6453], ["O", 0.803, 0.444, 0.9137], ["Ta", 0.3389, 0.334, 0.9363], ["O", 0.3252, 0.1483, 0.6435], ["O", 0.2083, 0.162, 0.9136], ["O", 0.4932, 0.993, 0.7861], ["O", 0.8506, 0.7546, 0.8517], ["O", 0.6659, 0.354, 0.644], ["Ta", 0.0307, 0.6393, 0.7754], ["O", 0.0281, 0.058, 0.7438], ["O", 0.2437, 0.5597, 0.8692], ["O", 0.7116, 0.6371, 0.907], ["Pr", 0.7917, 0.8496, 0.9279], ["O", 0.988, 0.5108, 0.6453], ["Ta", 0.8747, 0.3479, 0.9379], ["Pr", 0.4178, 0.3878, 0.6745], ["O", 0.0902, 0.7253, 0.8716], ["O", 0.6365, 0.8387, 0.9623], ["Pr", 0.4959, 0.7622, 0.6716], ["Ta", 0.2866, 0.4072, 0.8071], ["Ta", 0.6828, 0.4914, 0.9337], ["O", 0.4836, 0.5551, 0.6423], ["O", 0.0122, 0.0205, 0.6413], ["Ta", 0.0251, 0.1762, 0.6599], ["O", 0.6049, 0.966, 0.7105], ["O", 0.7554, 0.2232, 0.7807], ["O", 0.8945, 0.0471, 0.6894], ["O", 0.4905, 0.9762, 0.9593], ["Pr", 0.4, 0.9605, 0.7352], ["Ta", 0.2623, 0.7302, 0.871], ["Ta", 0.7667, 0.3182, 0.7414], ["O", 0.1616, 0.5446, 0.6992], ["Pr", 0.1078, 0.2797, 0.8798], ["O", 0.9621, 0.771, 0.7708], ["Ta", 0.6813, 0.0435, 0.7941], ["Ta", 0.1756, 0.1084, 0.7194], ["O", 0.3982, 0.1042, 0.6973], ["O", 0.1384, 0.9769, 0.8423], ["O", 0.3189, 0.1589, 0.9606], ["O", 0.2838, 0.662, 0.6443], ["O", 0.343, 0.6664, 0.9611], ["O", 0.5669, 0.2403, 0.7487]]}, "structure_after_r2scan": {"lattice_angstrom": [[9.567, 5.524, 0.0], [-9.567, 5.524, 0.0], [0.0, 0.0, 46.441]], "sites_fractional": [["Ga", 0.9975, 0.5, 0.605], ["Ga", 0.1637, 0.832, 0.6041], ["Ga", 0.0017, 0.0017, 0.6008], ["Ga", 0.1719, 0.3379, 0.6019], ["Ga", 0.3253, 0.6641, 0.6049], ["Ga", 0.3324, 0.1669, 0.604], ["Ga", 0.5005, 0.5134, 0.6048], ["Ga", 0.6752, 0.8353, 0.6069], ["Ga", 0.4977, 0.9979, 0.6057], ["Ga", 0.6653, 0.3351, 0.6053], ["Ga", 0.8314, 0.6621, 0.6031], ["Ga", 0.8389, 0.1711, 0.6045], ["N", 0.1621, 0.6668, 0.5901], ["N", 0.3329, 0.9996, 0.5906], ["N", 0.1695, 0.1684, 0.589], ["N", 0.3329, 0.5054, 0.5891], ["N", 0.501, 0.8316, 0.5929], ["N", 0.4987, 0.3387, 0.5921], ["N", 0.6701, 0.6708, 0.5899], ["N", 0.8341, 0.0032, 0.5902], ["N", 0.6664, 0.1661, 0.5925], ["N", 0.8317, 0.4959, 0.5897], ["N", 0.9989, 0.8326, 0.5901], ["N", 0.0031, 0.3379, 0.5901], ["Ga", 0.1659, 0.6663, 0.5484], ["Ga", 0.3334, 0.9998, 0.5485], ["Ga", 0.1677, 0.1672, 0.5475], ["Ga", 0.3337, 0.5012, 0.5479], ["Ga", 0.5005, 0.8328, 0.5497], ["Ga", 0.5, 0.3347, 0.5492], ["Ga", 0.6671, 0.6676, 0.5484], ["Ga", 0.8323, 1.0, 0.5483], ["Ga", 0.6665, 0.1665, 0.5492], ["Ga", 0.8334, 0.4993, 0.5482], ["Ga", 0.9999, 0.8326, 0.5481], ["Ga", 0.0004, 0.3345, 0.5483], ["N", 0.0, 0.5, 0.5345], ["N", 0.1667, 0.8333, 0.5345], ["N", 0.0, 0.0, 0.5345], ["N", 0.1667, 0.3333, 0.5345], ["N", 0.3333, 0.6667, 0.5345], ["N", 0.3333, 0.1667, 0.5345], ["N", 0.5, 0.5, 0.5345], ["N", 0.6667, 0.8333, 0.5345], ["N", 0.5, 0.0, 0.5345], ["N", 0.6667, 0.3333, 0.5345], ["N", 0.8333, 0.6667, 0.5345], ["N", 0.8333, 0.1667, 0.5345], ["Ga", 0.0, 0.5, 0.4923], ["Ga", 0.1667, 0.8333, 0.4923], ["Ga", 0.0, 0.0, 0.4923], ["Ga", 0.1667, 0.3333, 0.4923], ["Ga", 0.3333, 0.6667, 0.4923], ["Ga", 0.3333, 0.1667, 0.4923], ["Ga", 0.5, 0.5, 0.4923], ["Ga", 0.6667, 0.8333, 0.4923], ["Ga", 0.5, 0.0, 0.4923], ["Ga", 0.6667, 0.3333, 0.4923], ["Ga", 0.8333, 0.6667, 0.4923], ["Ga", 0.8333, 0.1667, 0.4923], ["N", 0.1667, 0.6667, 0.4785], ["N", 0.3333, 1.0, 0.4785], ["N", 0.1667, 0.1667, 0.4785], ["N", 0.3333, 0.5, 0.4785], ["N", 0.5, 0.8333, 0.4785], ["N", 0.5, 0.3333, 0.4785], ["N", 0.6667, 0.6667, 0.4785], ["N", 0.8333, 1.0, 0.4785], ["N", 0.6667, 0.1667, 0.4785], ["N", 0.8333, 0.5, 0.4785], ["N", 0.0, 0.8333, 0.4785], ["N", 1.0, 0.3333, 0.4785], ["Ga", 0.1667, 0.6667, 0.4364], ["Ga", 0.3333, 1.0, 0.4364], ["Ga", 0.1667, 0.1667, 0.4364], ["Ga", 0.3333, 0.5, 0.4364], ["Ga", 0.5, 0.8333, 0.4364], ["Ga", 0.5, 0.3333, 0.4364], ["Ga", 0.6667, 0.6667, 0.4364], ["Ga", 0.8333, 1.0, 0.4364], ["Ga", 0.6667, 0.1667, 0.4364], ["Ga", 0.8333, 0.5, 0.4364], ["Ga", 0.0, 0.8333, 0.4364], ["Ga", 1.0, 0.3333, 0.4364], ["N", 0.0, 0.5, 0.4226], ["N", 0.1667, 0.8333, 0.4226], ["N", 0.0, 0.0, 0.4226], ["N", 0.1667, 0.3333, 0.4226], ["N", 0.3333, 0.6667, 0.4226], ["N", 0.3333, 0.1667, 0.4226], ["N", 0.5, 0.5, 0.4226], ["N", 0.6667, 0.8333, 0.4226], ["N", 0.5, 0.0, 0.4226], ["N", 0.6667, 0.3333, 0.4226], ["N", 0.8333, 0.6667, 0.4226], ["N", 0.8333, 0.1667, 0.4226], ["Ga", 0.0, 0.5, 0.3805], ["Ga", 0.1667, 0.8333, 0.3805], ["Ga", 0.0, 0.0, 0.3805], ["Ga", 0.1667, 0.3333, 0.3805], ["Ga", 0.3333, 0.6667, 0.3805], ["Ga", 0.3333, 0.1667, 0.3805], ["Ga", 0.5, 0.5, 0.3805], ["Ga", 0.6667, 0.8333, 0.3805], ["Ga", 0.5, 0.0, 0.3805], ["Ga", 0.6667, 0.3333, 0.3805], ["Ga", 0.8333, 0.6667, 0.3805], ["Ga", 0.8333, 0.1667, 0.3805], ["N", 0.1667, 0.6667, 0.3667], ["N", 0.3333, 1.0, 0.3667], ["N", 0.1667, 0.1667, 0.3667], ["N", 0.3333, 0.5, 0.3667], ["N", 0.5, 0.8333, 0.3667], ["N", 0.5, 0.3333, 0.3667], ["N", 0.6667, 0.6667, 0.3667], ["N", 0.8333, 1.0, 0.3667], ["N", 0.6667, 0.1667, 0.3667], ["N", 0.8333, 0.5, 0.3667], ["N", 0.0, 0.8333, 0.3667], ["N", 1.0, 0.3333, 0.3667], ["H", 0.3333, 1.0, 0.3447], ["H", 0.1667, 0.1667, 0.3447], ["H", 0.3333, 0.5, 0.3447], ["H", 0.5, 0.8333, 0.3447], ["H", 0.6667, 0.6667, 0.3447], ["H", 0.6667, 0.1667, 0.3447], ["H", 0.8333, 0.5, 0.3447], ["H", 0.0, 0.8333, 0.3447], ["H", 1.0, 0.3333, 0.3447], ["Ga", 0.0015, 0.4986, 0.9998], ["Ga", 0.168, 0.8344, 0.9997], ["Ga", 0.9986, 0.9985, 0.0021], ["Ga", 0.169, 0.3327, 0.0008], ["Ga", 0.3339, 0.6638, 0.0005], ["Ga", 0.335, 0.1661, 0.0009], ["Ga", 0.5014, 0.4983, 0.9997], ["Ga", 0.6623, 0.8324, 0.0007], ["Ga", 0.4998, 0.9969, 0.9982], ["Ga", 0.6691, 0.332, 0.0004], ["Ga", 0.8293, 0.6623, 0.9987], ["Ga", 0.8316, 0.166, 0.9991], ["N", 0.1674, 0.667, 0.0128], ["N", 0.3357, 0.9997, 0.0135], ["N", 0.1667, 0.164, 0.0144], ["N", 0.336, 0.4995, 0.0142], ["N", 0.4971, 0.8322, 0.0145], ["N", 0.5015, 0.3317, 0.0139], ["N", 0.6656, 0.6662, 0.0136], ["N", 0.8322, 0.9999, 0.0134], ["N", 0.6644, 0.1629, 0.0134], ["N", 0.8362, 0.5009, 0.0138], ["N", 0.9974, 0.8292, 0.0132], ["N", 0.001, 0.3313, 0.0136], ["Ga", 0.1668, 0.6668, 0.0555], ["Ga", 0.3345, 0.0001, 0.0556], ["Ga", 0.167, 0.1667, 0.0563], ["Ga", 0.3343, 0.5003, 0.056], ["Ga", 0.4995, 0.8337, 0.056], ["Ga", 0.5004, 0.3333, 0.0559], ["Ga", 0.6666, 0.6665, 0.0556], ["Ga", 0.8329, 0.0004, 0.0558], ["Ga", 0.6658, 0.1657, 0.0554], ["Ga", 0.8339, 0.5006, 0.0557], ["Ga", 0.9993, 0.8319, 0.0556], ["Ga", 0.9999, 0.3329, 0.0556], ["N", 0.0, 0.5, 0.0697], ["N", 0.1667, 0.8333, 0.0697], ["N", 0.0, 0.0, 0.0697], ["N", 0.1667, 0.3333, 0.0697], ["N", 0.3333, 0.6667, 0.0697], ["N", 0.3333, 0.1667, 0.0697], ["N", 0.5, 0.5, 0.0697], ["N", 0.6667, 0.8333, 0.0697], ["N", 0.5, 0.0, 0.0697], ["N", 0.6667, 0.3333, 0.0697], ["N", 0.8333, 0.6667, 0.0697], ["N", 0.8333, 0.1667, 0.0697], ["Ga", 0.0, 0.5, 0.1118], ["Ga", 0.1667, 0.8333, 0.1118], ["Ga", 0.0, 0.0, 0.1118], ["Ga", 0.1667, 0.3333, 0.1118], ["Ga", 0.3333, 0.6667, 0.1118], ["Ga", 0.3333, 0.1667, 0.1118], ["Ga", 0.5, 0.5, 0.1118], ["Ga", 0.6667, 0.8333, 0.1118], ["Ga", 0.5, 0.0, 0.1118], ["Ga", 0.6667, 0.3333, 0.1118], ["Ga", 0.8333, 0.6667, 0.1118], ["Ga", 0.8333, 0.1667, 0.1118], ["N", 0.1667, 0.6667, 0.1256], ["N", 0.3333, 1.0, 0.1256], ["N", 0.1667, 0.1667, 0.1256], ["N", 0.3333, 0.5, 0.1256], ["N", 0.5, 0.8333, 0.1256], ["N", 0.5, 0.3333, 0.1256], ["N", 0.6667, 0.6667, 0.1256], ["N", 0.8333, 1.0, 0.1256], ["N", 0.6667, 0.1667, 0.1256], ["N", 0.8333, 0.5, 0.1256], ["N", 0.0, 0.8333, 0.1256], ["N", 1.0, 0.3333, 0.1256], ["Ga", 0.1667, 0.6667, 0.1678], ["Ga", 0.3333, 1.0, 0.1678], ["Ga", 0.1667, 0.1667, 0.1678], ["Ga", 0.3333, 0.5, 0.1678], ["Ga", 0.5, 0.8333, 0.1678], ["Ga", 0.5, 0.3333, 0.1678], ["Ga", 0.6667, 0.6667, 0.1678], ["Ga", 0.8333, 1.0, 0.1678], ["Ga", 0.6667, 0.1667, 0.1678], ["Ga", 0.8333, 0.5, 0.1678], ["Ga", 0.0, 0.8333, 0.1678], ["Ga", 1.0, 0.3333, 0.1678], ["N", 0.0, 0.5, 0.1816], ["N", 0.1667, 0.8333, 0.1816], ["N", 0.0, 0.0, 0.1816], ["N", 0.1667, 0.3333, 0.1816], ["N", 0.3333, 0.6667, 0.1816], ["N", 0.3333, 0.1667, 0.1816], ["N", 0.5, 0.5, 0.1816], ["N", 0.6667, 0.8333, 0.1816], ["N", 0.5, 0.0, 0.1816], ["N", 0.6667, 0.3333, 0.1816], ["N", 0.8333, 0.6667, 0.1816], ["N", 0.8333, 0.1667, 0.1816], ["Ga", 0.0, 0.5, 0.2237], ["Ga", 0.1667, 0.8333, 0.2237], ["Ga", 0.0, 0.0, 0.2237], ["Ga", 0.1667, 0.3333, 0.2237], ["Ga", 0.3333, 0.6667, 0.2237], ["Ga", 0.3333, 0.1667, 0.2237], ["Ga", 0.5, 0.5, 0.2237], ["Ga", 0.6667, 0.8333, 0.2237], ["Ga", 0.5, 0.0, 0.2237], ["Ga", 0.6667, 0.3333, 0.2237], ["Ga", 0.8333, 0.6667, 0.2237], ["Ga", 0.8333, 0.1667, 0.2237], ["N", 0.1667, 0.6667, 0.2375], ["N", 0.3333, 1.0, 0.2375], ["N", 0.1667, 0.1667, 0.2375], ["N", 0.3333, 0.5, 0.2375], ["N", 0.5, 0.8333, 0.2375], ["N", 0.5, 0.3333, 0.2375], ["N", 0.6667, 0.6667, 0.2375], ["N", 0.8333, 1.0, 0.2375], ["N", 0.6667, 0.1667, 0.2375], ["N", 0.8333, 0.5, 0.2375], ["N", 0.0, 0.8333, 0.2375], ["N", 1.0, 0.3333, 0.2375], ["H", 0.3333, 1.0, 0.2594], ["H", 0.1667, 0.1667, 0.2594], ["H", 0.3333, 0.5, 0.2594], ["H", 0.5, 0.8333, 0.2594], ["H", 0.6667, 0.6667, 0.2594], ["H", 0.6667, 0.1667, 0.2594], ["H", 0.8333, 0.5, 0.2594], ["H", 0.0, 0.8333, 0.2594], ["H", 1.0, 0.3333, 0.2594], ["O", 0.673, 0.5372, 0.6874], ["O", 0.7972, 0.6482, 0.959], ["O", 0.5072, 0.4682, 0.9603], ["Ta", 0.2758, 0.5489, 0.7348], ["O", 0.3841, 0.307, 0.7248], ["O", 0.1773, 0.2347, 0.6926], ["Pr", 0.1107, 0.0165, 0.7907], ["O", 0.0031, 0.9956, 0.9609], ["O", 0.2756, 0.4198, 0.7614], ["Ta", 0.1532, 0.0055, 0.9407], ["O", 0.5738, 0.7662, 0.9099], ["Ta", 0.1362, 0.6454, 0.6718], ["O", 0.9755, 0.6505, 0.688], ["O", 0.2932, 0.0779, 0.7536], ["Ta", 0.7878, 0.9016, 0.8427], ["O", 0.7832, 0.3767, 0.7049], ["O", 0.4048, 0.5667, 0.7043], ["O", 0.8259, 0.1804, 0.9597], ["O", 0.7323, 0.0397, 0.835], ["Ta", 0.3185, 0.9899, 0.6656], ["O", 0.7559, 0.971, 0.759], ["O", 0.8661, 0.4934, 0.7611], ["O", 0.3128, 0.444, 0.9077], ["O", 0.0081, 0.485, 0.9601], ["O", 0.3379, 0.2611, 0.7936], ["O", 0.977, 0.306, 0.9082], ["Ta", 0.4596, 0.3101, 0.76], ["O", 0.6987, 0.3498, 0.9614], ["Ta", 0.0359, 0.8855, 0.8663], ["O", 0.2934, 0.8201, 0.691], ["O", 0.851, 0.2036, 0.7281], ["O", 0.3073, 0.5809, 0.805], ["O", 0.1607, 0.8309, 0.6447], ["O", 0.1943, 0.3254, 0.6411], ["O", 0.8342, 0.6449, 0.6418], ["O", 0.2512, 0.8101, 0.7788], ["Ta", 0.7758, 0.0085, 0.7188], ["O", 0.5097, 0.3702, 0.9131], ["Pr", 0.7422, 0.7445, 0.7658], ["Pr", 0.5179, 0.5601, 0.8803], ["O", 0.0422, 0.8906, 0.9095], ["O", 0.3759, 0.8144, 0.8364], ["O", 0.8968, 0.1981, 0.6428], ["O", 0.103, 0.269, 0.8199], ["O", 0.1754, 0.8724, 0.9606], ["O", 0.4014, 0.7249, 0.7513], ["O", 0.9066, 0.9759, 0.8763], ["O", 0.758, 0.8195, 0.718], ["O", 0.1249, 0.5604, 0.7527], ["O", 0.0408, 0.6013, 0.8131], ["Ta", 0.3977, 0.7718, 0.7963], ["O", 0.3567, 0.8036, 0.9043], ["O", 0.3616, 0.4188, 0.843], ["O", 0.5793, 0.494, 0.7676], ["Ta", 0.4734, 0.8096, 0.9385], ["O", 0.8619, 0.9459, 0.8038], ["Pr", 0.8844, 0.8186, 0.6757], ["Ta", 0.794, 0.4897, 0.6711], ["O", 0.5833, 0.8021, 0.7966], ["O", 0.2085, 0.3383, 0.9626], ["O", 0.7032, 0.8461, 0.6461], ["O", 0.1279, 0.959, 0.6932], ["O", 0.6247, 0.7476, 0.8506], ["O", 0.4637, 0.98, 0.6458], ["O", 0.7968, 0.4217, 0.9131], ["Ta", 0.3359, 0.3379, 0.9364], ["O", 0.3322, 0.147, 0.6443], ["O", 0.2087, 0.1696, 0.9132], ["O", 0.5218, 0.9854, 0.7848], ["O", 0.888, 0.7838, 0.8422], ["O", 0.6719, 0.3505, 0.6449], ["Ta", 0.0485, 0.6504, 0.7772], ["O", 0.0539, 0.0666, 0.744], ["O", 0.2049, 0.5463, 0.8683], ["O", 0.7279, 0.6246, 0.9051], ["Pr", 0.7988, 0.8344, 0.9273], ["O", 0.991, 0.5103, 0.6452], ["Ta", 0.8839, 0.3413, 0.9368], ["Pr", 0.4221, 0.3895, 0.6745], ["O", 0.1195, 0.7699, 0.8682], ["O", 0.6452, 0.8374, 0.9615], ["Pr", 0.4955, 0.757, 0.6707], ["Ta", 0.2758, 0.392, 0.807], ["Ta", 0.6839, 0.4791, 0.9335], ["O", 0.4874, 0.5602, 0.6421], ["O", 0.0205, 0.0206, 0.641], ["Ta", 0.0362, 0.1764, 0.6601], ["O", 0.5973, 0.9575, 0.7068], ["O", 0.7854, 0.2154, 0.7809], ["O", 0.9093, 0.0491, 0.6893], ["O", 0.4919, 0.9663, 0.9585], ["Pr", 0.4078, 0.9545, 0.7366], ["Ta", 0.2649, 0.73, 0.8692], ["Ta", 0.7834, 0.3209, 0.7435], ["O", 0.1567, 0.5334, 0.6986], ["Pr", 0.1305, 0.3013, 0.8754], ["O", 0.9753, 0.781, 0.7744], ["Ta", 0.709, 0.0341, 0.7937], ["Ta", 0.1992, 0.1093, 0.7191], ["O", 0.3888, 0.0974, 0.6996], ["O", 0.1519, 0.0294, 0.8434], ["O", 0.319, 0.1626, 0.9603], ["O", 0.2846, 0.6608, 0.6441], ["O", 0.3496, 0.6628, 0.9606], ["O", 0.585, 0.2393, 0.7509]]}, "definitions": "The barrier for holes is the channel's valence edge less the insulator's, and that for electrons is the insulator's conduction edge less the channel's. By our own rule, the glass's valence edge passes over one filled level for every 20 anions, which in oxides usually puts it 0.2 to 0.7 eV under the highest, and with nitrogen can put it further. Its conduction edge passes over up to as many empty levels that are spread over fewer than ten atoms.", "run_times": ["r²SCAN and HSE06 on the channel's crystal in our DFT code (4 atoms): 11 s on 16 vCPUs (Intel Xeon).", "melt, quench and vibrations of the glass with PET-MAD, 6 runs (96 atoms): 1,158 to 1,336 s each on 4 vCPUs (Intel Xeon).", "r²SCAN relaxation of the glass in our DFT code, 6 runs (96 atoms): 269 to 815 s each on 16 vCPUs (Intel Xeon).", "levels of the glass in our DFT code, once with HSE06 and twice with dielectric-dependent PBE0, 6 runs (96 atoms): 263 to 403 s each on 16 vCPUs (Intel Xeon).", "melt and quench of the insulator on the channel with PET-MAD, 10 runs (273 atoms): 866 to 1,313 s each on 16 vCPUs (AMD EPYC, Intel Xeon).", "r²SCAN relaxation of the stack in our DFT code, 10 runs (363 atoms): 395 to 1,153 s each on 16 vCPUs (Intel Xeon)."]}